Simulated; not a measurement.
{"formula": "BiCu3S3", "space_group": "P2_12_12_1", "property": "point defect", "of": {"defect": "interstitial Cu"}, "method": {"name": "HSE06 supercell at one k-point, with the atoms held where r²SCAN left them after a search in PBEsol, and corrected for its size", "program": "VASP 6.6.1, with our DFT code for the band gap and the permittivities, and pydefect 0.10.1 for the correction"}, "notes": ["Charges from +3 to −1 were calculated, in a supercell of 56 atoms whose images lie 10.2 Å apart. There, at one mean-value k-point, away from Γ, VASP relaxed twelve defect structures with PBEsol, and then, with r²SCAN, the best at each charge that the defect held. A relaxation stops, often at its first step in the second functional, once it is predicted to gain under 4 meV more in the first or 8 meV in the second, and that gain is counted. One that runs out of steps may have up to 50 meV left. The size correction (after Kumagai and Oba) uses a static permittivity of 12.9 to 15.9 by axis.", "Each charge's spin was chosen at a k-point that splits degenerate levels, and in PBEsol unless another came close there, so a higher one may be the true one. Only its likeliest places were calculated, so a lower one may have been missed. Only the nearest neighbours are listed, so longer bonds may be left out.", "The remaining notes are on the crystal's structure and ground state.", "r²SCAN puts Cu's and Ag's filled d levels too high, so such a compound's gap is typically 0.6 to 1.1 eV too narrow, and can close.", "With spin–orbit coupling a gap in r²SCAN is usually too narrow, so it needn't be nearer the real one than the gap without."], "caution": "Some of these results are doubtful; see the notes after them.", "structure": {"cell": {"a": 6.659, "b": 7.73, "c": 10.46}, "sites": [["Bi", "4a", 0.1232, 0.1961, 0.263], ["Cu", "4a", 0.0256, 0.5599, 0.5417], ["Cu", "4a", 0.0645, 0.1734, 0.5962], ["Cu", "4a", 0.1282, 0.3637, 0.9145], ["S", "4a", 0.0932, 0.8088, 0.4271], ["S", "4a", 0.1019, 0.8271, 0.0585], ["S", "4a", 0.118, 0.5514, 0.7491]], "relaxed_in": "r²SCAN", "starting_structure": "a measured one from the Crystallography Open Database"}, "values": {"host_band_gap_eV": 1.71, "stable_charges": [1, 0, -1], "transition_levels": [{"charges": "+1/0", "above_valence_band_eV": 1.25, "below_conduction_band_eV": 0.46}, {"charges": "0/-1", "above_valence_band_eV": null, "below_conduction_band_eV": null}]}, "ground_state": {"method": "r²SCAN", "program": "our DFT code", "energy_above_hull_meV_per_atom": 12, "magnetic_order": "none"}, "notes_on_the_results": {"notes": ["VASP then ran HSE06 on three of the defect's structures and on the perfect cell, with the atoms held. Those are the states that were stable in r²SCAN or might become so, with any other spin that lay lowest in PBEsol but that neither of the two could hold, and the hybrid hasn't tested any other charge. The valence-band top is the perfect cell's highest level, moved by r²SCAN's step from its k-point to the true top, and the gap of 1.7 eV is HSE06's by our DFT code. These values leave out spin–orbit coupling, which narrows the ground state's gap by 0.38 eV.", "A carrier that is widely spread in r²SCAN isn't shown to be localised in the hybrid. In so small a cell its exchange with itself and the size correction then make its level too deep, so that isn't settled.", "As the Fermi level rises through the gap, the defect's charge goes from +1 to 0, then −1. (+1/0) lies 1.25 eV above the valence-band top and 0.46 eV below the conduction-band bottom. (0/−1) isn't settled, and came out 1.30 eV above the valence-band top and 0.41 eV below the conduction-band bottom.", "Counting from the valence-band top, the study from r²SCAN's energies, in the same gap, has (+1/0) at 1.23 eV; (0/−1) at 1.40 eV.", "At a charge of +1, it has 2 S at 2.22 Å and 3 Cu at 2.51 to 2.65 Å. At a charge of 0, with one unpaired electron and 44% of the atoms' spin on one Bi, it has 3 S at 2.22 to 2.59 Å and 2 Cu at 2.56 Å, and one Bi atom has moved 0.8 Å away from it. At a charge of −1, it has 3 S at 2.25 to 2.59 Å, 2 Cu at 2.58 Å and 1 Bi at 2.69 Å, and one Bi atom has moved 1.0 Å away from it.", "At a charge of −1 at least one starting structure didn't settle, or rearranged the whole cell, and is left out. Where Cu has a partly filled d or f shell, its levels are less sure, since its structures and spins come from semilocal functionals, and a hybrid too can misplace such a shell.", "The remaining notes are on the crystal's structure and ground state.", "The ground state's band edges weren't searched for again with spin–orbit coupling, so its gap with that may be too wide."], "on_the_method": {"known_error": "This sort of defect wasn't checked systematically, but donors' levels deeper than 0.1 eV were 0.3 eV from measured ones on average, and anion vacancies' 0.5 eV."}}, "run_times": {"this_property": ["Our DFT code, r²SCAN single point (28 atoms, 24 k-points): 42 s on 4 vCPUs (AMD EPYC).", "Our DFT code, HSE06 single point with band energies (28 atoms, 36 k-points, bands at 4 k-points): 11 min on 32 vCPUs (Intel Xeon).", "Our DFT code, r²SCAN single point with band energies (28 atoms, 54 k-points, bands at 4 k-points): 18 s on 16 vCPUs (Intel Xeon).", "Our DFT code, r²SCAN DFPT Γ-point phonons, permittivity and Born charges with their ground state (28 atoms, 54 k-points, further k-points of its own for the field's response): 6.0 min on 16 vCPUs (AMD EPYC).", "pydefect, finite-size charge corrections, 13 runs: 2 to 4 s each on 4 vCPUs (AMD EPYC), summing to 30 s.", "Its runs, timed or not, include those on the perfect crystal, and the semilocal search for the defect's structures."]}}